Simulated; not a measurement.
{"formula": "TiCrB2", "space_group": "Amm2", "property": "electric field gradients and quadrupole couplings", "method": {"name": "r²SCAN", "program": "dft", "known_error": "In our tests on 74 crystals, 83 quadrupole couplings of various elements lay typically 10% from the measured ones, and within 25% four times in five, though small ones can be far off."}, "notes": ["The gradients are for atoms at rest. Vzz is the tensor's principal value of largest size. A coupling is the size of eQVzz/h, for the isotope's tabulated quadrupole moment Q (Stone, IAEA, INDC(NDS)-0833, 2021). A site's number counts its element's sites in the structure's order.", "The remaining notes are on the crystal's structure and ground state.", "r²SCAN puts the magnetic metals Cr, Fe and Co too low in energy beside many of their compounds, so one that has been made can seem unstable, most of all where that element is among its competing phases."], "caution": "Some of these results are doubtful; see the notes after them.", "values": {"sites": {"Ti": {"Vzz_1e21_V_per_m2": -0.48, "asymmetry": 0.35, "isotope": "49Ti", "quadrupole_coupling_size_MHz": 2.88, "highest_NQR_line_MHz": 0.609}, "Cr": {"Vzz_1e21_V_per_m2": 2.45, "asymmetry": 0.77, "isotope": "53Cr", "quadrupole_coupling_size_MHz": 8.88, "highest_NQR_line_MHz": 4.85}, "B1": {"Vzz_1e21_V_per_m2": -0.35, "asymmetry": 0.16, "Vzz_axis": "along c", "isotope": "11B", "quadrupole_coupling_size_MHz": 0.341, "highest_NQR_line_MHz": 0.171}, "B2": {"Vzz_1e21_V_per_m2": 0.16, "asymmetry": 0.1, "Vzz_axis": "along c", "isotope": "11B", "quadrupole_coupling_size_MHz": 0.159, "highest_NQR_line_MHz": 0.079}}}, "structure": {"cell": {"a": 2.985, "b": 3.035, "c": 8.15}, "sites": [["Ti", "2a", 0, 0, 0], ["Cr", "2b", 0.5, 0, 0.294], ["B", "2a", 0, 0, 0.7149], ["B", "2b", 0.5, 0, 0.5973]], "relaxed_in": "r²SCAN", "starting_structure": "a guess, made by putting other elements into another crystal's structure, and relaxing or resizing it with learned potentials"}, "ground_state": {"method": "r²SCAN", "program": "dft", "energy_above_hull_meV_per_atom": 114, "magnetic_order": "none"}, "notes_on_the_results": {"notes": ["By Löwdin's projections, B1's p orbital along the axis of Vzz holds 0.94 electrons, and the two across it 0.87 each on average; B2's p orbital along the axis of Vzz holds 0.94 electrons, and the two across it 0.88 each on average. These counts move charge from anions to cations, so they compare only between sites with like neighbours, and to about 0.03 electron. In our tests an imbalance of under 0.2 electron followed the gradient poorly.", "At Ti and Cr, a coarser mesh of k-points may change the gradient by up to a quarter, or by 0.04 × 10²¹ V/m² where it is small."]}, "run_times": {"this_property": ["r²SCAN single point with electric field gradients, 2 runs (4 atoms): 16 s (11,172 k-points) and 40 s (27,000 k-points) on 16 vCPUs (Intel Xeon).", "r²SCAN single point (4 atoms, 5,760 k-points): 45 s on 4 vCPUs (Intel Xeon).", "Together these used 18 vCPU-minutes."]}}